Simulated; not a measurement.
{"formula": "NaPO3", "space_group": "P-1", "property": "point defect", "of": {"defect": "C on O's site", "site": ["O", "2i", 0.132, 0.9133, 0.2424]}, "method": {"name": "HSE06 supercell at one k-point, with the atoms held where r²SCAN left them after a search in PBEsol, and corrected for its size", "program": "VASP 6.6.1, with our DFT code for the band gap and the permittivities, and pydefect 0.10.1 for the correction"}, "notes": ["Each charge's spin was chosen at a k-point that splits degenerate levels, and in PBEsol unless another came close there, so a higher one may be the true one. Only the nearest neighbours are listed, so longer bonds may be left out.", "The remaining notes are on the crystal's structure and ground state.", "The gap in r²SCAN is typically 20 to 30% too narrow, by our tests."], "caution": "Some of these results are doubtful; see the notes after them.", "structure": {"cell": {"a": 7.017, "b": 7.066, "c": 7.832, "alpha": 93.61, "beta": 103.12, "gamma": 90.01}, "sites": [["Na", "2i", 0.0551, 0.2516, 0.2799], ["Na", "2i", 0.256, 0.4769, 0.0148], ["Na", "2i", 0.4215, 0.7434, 0.7017], ["P", "2i", 0.0405, 0.7369, 0.3187], ["P", "2i", 0.2806, 0.9461, 0.1162], ["P", "2i", 0.3792, 0.2644, 0.6784], ["O", "2i", 0.0431, 0.5623, 0.2016], ["O", "2i", 0.1271, 0.7334, 0.5099], ["O", "2i", 0.132, 0.9133, 0.2424], ["O", "2i", 0.1772, 0.1839, 0.7105], ["O", "2i", 0.2424, 0.8062, 0.962], ["O", "2i", 0.2755, 0.1541, 0.0956], ["O", "2i", 0.3658, 0.2694, 0.4873], ["O", "2i", 0.4415, 0.4381, 0.7968], ["O", "2i", 0.4893, 0.9124, 0.247]], "relaxed_in": "r²SCAN", "starting_structure": "a calculated one from the Materials Project"}, "values": {"host_band_gap_eV": 7.2, "stable_charges": [2, 0, -1, -2], "further_charges_may_be_stable": true, "transition_levels": [{"charges": "+2/0", "above_valence_band_eV": 2.45, "below_conduction_band_eV": 4.76}, {"charges": "0/-1", "above_valence_band_eV": 3.76, "below_conduction_band_eV": 3.44}, {"charges": "-1/-2", "above_valence_band_eV": 5.54, "below_conduction_band_eV": 1.66}]}, "ground_state": {"method": "r²SCAN", "program": "our DFT code", "energy_above_hull_meV_per_atom": 0, "magnetic_order": "none"}, "notes_on_the_results": {"notes": ["Charges from +2 to −2 were calculated, in a supercell of 90 atoms whose images lie 10.0 Å apart. There, at one mean-value k-point, away from Γ, VASP relaxed 19 defect structures with PBEsol, and then, with r²SCAN, the best at each charge that the defect held. A relaxation stops, often at its first step in the second functional, once it is predicted to gain under 4 meV more in the first or 8 meV in the second, and that gain is counted. One that runs out of steps may have up to 50 meV left. The size correction (after Kumagai and Oba) uses a static permittivity of 4.6 to 5.8 by axis. Of three sites it is on the one that is lowest at a charge of −2, by 2.90 and 3.12 eV in PBEsol. Its other charges were started only there, and on another site its levels may differ. Of the nine sites that O has, only three were calculated.", "VASP then ran HSE06 on five of the defect's structures and on the perfect cell, with the atoms held. Those are the states that were stable in r²SCAN or might become so, and the hybrid hasn't tested any other charge. The valence-band top is the perfect cell's highest level, moved by r²SCAN's step from its k-point to the true top, and the gap of 7.2 eV is HSE06's by our DFT code.", "As the Fermi level rises through the gap, the defect's charge goes from +2 to 0, then −1, then −2. (+2/0) lies 2.45 eV above the valence-band top and 4.76 eV below the conduction-band bottom. It takes more than one electron at once, but there the charge +1 lies 0.04 eV higher, so near that a negative U isn't shown. (0/−1) lies 3.76 eV above the valence-band top and 3.44 eV below the conduction-band bottom. (−1/−2) lies 5.54 eV above the valence-band top and 1.66 eV below the conduction-band bottom.", "Counting from the valence-band top, the study from r²SCAN's energies, in the same gap, has (+2/0) at 2.24 eV; (0/−1) at 3.77 eV; (−1/−2) at 5.57 eV.", "At a charge of −2, it has 2 P at 1.64 Å and 1 Na at 2.47 Å, where O had 2 P at 1.61 Å and 1 Na at 2.46 Å, and lies 0.5 Å off the site. At a charge of −1, with one unpaired electron and 70% of the atoms' spin on one C, it has 2 P at 1.67 Å and 1 Na at 2.44 Å, where O had 2 P at 1.61 Å and 1 Na at 2.46 Å. At a charge of 0, with two unpaired electrons and 72% of the atoms' spin on one C, it has 2 P at 1.73 Å, where O had 2 P at 1.61 Å. At a charge of +2, it has 1 O at 1.20 Å, where O had 2 P at 1.61 Å (of which 2 P are now 1.84 to 1.87 Å away), and lies 0.6 Å off the site, and one P atom has moved 1.5 Å off its site.", "At a charge of +2, HSE06 leaves a force of 0.7 eV/Å, net of any in the perfect cell, on an atom, so that state might gain up to some tenths of an eV by relaxing.", "In the study in r²SCAN, the last electron at a charge of −2 is bound hardly more deeply, if at all, than one that traps itself in the perfect crystal, which gains 1.59 eV with its self-interaction avoided. So it may belong or pass to the host, and that charge may not be stable. HSE06 often makes so wide a gap too narrow, by a few tenths of an eV or, in the widest, by over 2 eV, so levels may lie further from one edge or both than is given, and one just inside the true gap may be missed."], "on_the_method": {"known_error": "Only two deep acceptors' levels were checked, which were 0.06 and 0.13 eV deeper than measured."}}, "run_times": {"this_property": ["Our DFT code, r²SCAN single point (30 atoms, 24 k-points): 26 s on 4 vCPUs (Intel Xeon Platinum 8259CL).", "Our DFT code, HSE06 single point with band energies (30 atoms, 18 k-points, bands at 1 k-point): 1.8 min on 16 vCPUs (AMD EPYC).", "Our DFT code, r²SCAN single point with band energies (30 atoms, 48 k-points, bands at 4 k-points): 10 s on 16 vCPUs (AMD EPYC).", "Our DFT code, r²SCAN DFPT Γ-point phonons, permittivity and Born charges with their ground state (30 atoms, 24 k-points, further k-points of its own for the field's response): 53 s on 16 vCPUs (AMD EPYC).", "pydefect, finite-size charge corrections, 22 runs: 2 to 4 s each on 4 vCPUs (AMD EPYC), summing to 63 s.", "Its runs, timed or not, include those on the perfect crystal, and the semilocal search for the defect's structures."]}}